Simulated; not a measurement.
{"formula": "Ba4AgAuO6", "space_group": "Cmcm", "property": "band gap under pressure", "method": {"name": "r²SCAN, from cells of slightly less and more volume with the shape and atoms relaxed, at 0 K", "program": "dft", "known_error": "In our tests of r²SCAN on nine mostly stiff crystals without moments, the gap's dE/d ln V was on average 1.0 eV from the measured one and its dE/dP 7 meV per GPa, though a soft crystal's error per GPa can be many times that."}, "notes": ["The slopes leave out spin–orbit coupling, which can change them.", "The remaining notes are on the crystal's structure and ground state.", "r²SCAN puts Cu's and Ag's filled d levels too high, so such a compound's gap is typically 0.8 to 1.5 eV too narrow, and can close."], "structure": {"cell": {"a": 13.258, "b": 5.807, "c": 11.431}, "sites": [["Ag", "4c", 0, 0.4052, 0.25], ["Ba", "8e", 0.3536, 0, 0], ["Ba", "8g", 0.1457, 0.9338, 0.25], ["Au", "4a", 0, 0, 0], ["O", "8e", 0.1538, 0, 0], ["O", "8f", 0, 0.27, 0.6089], ["O", "8g", 0.1598, 0.4022, 0.25]], "relaxed_in": "r²SCAN", "starting_structure": "a measured one from the Crystallography Open Database"}, "values": {"gap_slope_with_pressure_meV_per_GPa": -18.0, "gap_slope_with_log_volume_eV": 1.36, "least_direct_gap_slope_with_log_volume_eV": 1.28, "hydrostatic_bulk_modulus_GPa": 75.4}, "ground_state": {"method": "r²SCAN", "program": "dft", "energy_above_hull_meV_per_atom": 0, "band_gap_eV": 2.22, "band_gap_with_spin_orbit_eV": 2.23, "magnetic_order": "none"}, "notes_on_the_results": {"notes": ["With 2% less and more volume (steps of 0.02 in ln V), and the shape and atoms relaxed, the pressure changes by +1.58 and −1.44 GPa, which is a bulk modulus of 75.4 GPa. Each 1% of volume changes a by 0.12%, b by 0.41% and c by 0.47%.", "The r²SCAN gap changes by −27 meV when squeezed and by +27 meV when stretched, so dE/d ln V is 1.36 eV and dE/dP is −18.0 meV per GPa.", "The least direct gap changes by −26 meV when squeezed and by +26 meV when stretched, so its dE/d ln V is 1.28 eV and its dE/dP is −17.0 meV per GPa."]}, "run_times": {"this_property": ["r²SCAN relaxation in a fixed cell, 6 runs (24 atoms, 120 k-points): from 21 s to 37 s (both of those: 2 steps) on 16 vCPUs, summing to 2.7 min.", "r²SCAN single point with band energies, 3 runs (24 atoms, 24 k-points, bands at 28 k-points): 11 to 15 s each on 16 vCPUs (AMD EPYC), summing to 37 s.", "Together these used 54 vCPU-minutes."]}}